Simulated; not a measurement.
{"formula": "MgIr3Si7", "space_group": "R-3c", "property": "surface energy and work function", "of": {"face": "(1 1 -2 3)", "terminations": ["Mg, with Si at 0.29 Å beneath it as cut", "Si, with Si at 0.12 Å and 2 Si at 0.36 Å beneath it as cut"]}, "method": {"name": "r²SCAN on a slab", "program": "dft", "known_error": "In our r²SCAN tests, work functions were 0.2 eV too low on average and up to 0.7 (37 faces of 16 crystals), and five elements' mean surface energies within 21% of measurement; compounds' are untested."}, "notes": ["The surface stress is rough: in our test on one face of a metal, it went from 0.8 to 1.9 N/m with the mesh and the thickness.", "The cut breaks 14.1 Mg–Si (3.10 to 3.16 Å), 12.1 Ir–Si (2.42 to 2.50 Å), 5.0 Mg–Ir (3.04 Å) and 4.0 Si–Si (2.55 Å) bonds per nm², for the two new faces together.", "The slab's two sides differ, so its energy and stress are their means, and any pair of numbers is in the order of the terminations.", "The slab is bare and stoichiometric. A learned potential (PET-OMat) chose its cut and starting positions, from which r²SCAN relaxed it, with its middle held. A reconstruction may have been missed, and no other thickness was tried.", "The values leave out spin–orbit coupling."], "caution": "Some of these results are doubtful; see the notes after them.", "structure": {"cell": {"a": 7.533, "c": 19.867}, "sites": [["Mg", "6b", 0, 0, 0], ["Ir", "18e", 0.3242, 0, 0.25], ["Si", "6a", 0, 0, 0.25], ["Si", "36f", 0.0121, 0.2009, 0.1373]], "relaxed_in": "r²SCAN", "starting_structure": "a measured one from the Crystallography Open Database", "slab": {"atoms": 88, "thickness_A": 13.1, "surface_cell": {"a": 7.92, "b": 13.05, "gamma": 74.1}}}, "values": {"mean_surface_energy_J_per_m2": 1.31, "work_function_eV": [4.38, 4.87], "mean_tensile_surface_stress_averaged_over_directions_N_per_m": 2.7, "outer_atoms_move_out_from_slab_middle_A": [{"Mg": -0.43}, {"Si": -0.42}]}, "ground_state": {"method": "r²SCAN", "program": "dft", "energy_above_hull_meV_per_atom": 1, "magnetic_order": "none"}, "notes_on_the_results": {"notes": ["Relaxing forms new Ir–Si bonds of 2.50 Å in place of severed ones.", "It moves Si atoms by up to 1.2 Å, so the values are of a face that has rearranged, and may no longer end as it was cut."]}, "run_times": {"this_property": ["The learned potential PET-OMat, first guess at the structure, which DFT may not use (22 atoms): 40 s on 4 vCPUs (AMD EPYC).", "The learned potential PET-OMat, screening and relaxations of candidate slabs, 3 runs (at most 112 atoms): from 2.7 min (1 face) to 5.4 min (14 faces) on 16 vCPUs (AMD EPYC), summing to 11 min.", "r²SCAN relaxation in a fixed cell, 6 runs (cell with vacuum): from 30 s (44 atoms, 25 k-points, 5 steps) to 6.3 min (88 atoms, 15 k-points, 12 steps) on 16 vCPUs (AMD EPYC), summing to 19 min.", "r²SCAN single point, 11 runs: from 36 s (44 atoms, 64 k-points, cell with vacuum) to 5.2 min (88 atoms, 32 k-points, cell with vacuum) on 16 vCPUs (AMD EPYC), summing to 24 min.", "Together these used 14 vCPU-hours.", "These runs were for 6 cuts of its faces together."]}}